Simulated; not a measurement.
{"formula": "GaSb", "space_group": "F-43m", "property": "a dopant's or impurity's charge states, levels and formation energy", "of": {"defect": "Cr on Ga's site"}, "series": ["Guests on Ga's site in GaSb (F-43m)", "Cr on Ga's site in different crystals"], "results": {"r²SCAN+rVV10": {"method": {"name": "r²SCAN+rVV10 supercell at one k-point, searched from several starting structures in PBEsol, corrected for its size, and set against HSE06's band edges, with the energies of the states that are stable or nearly so from a larger supercell of 128 atoms at four k-points", "program": "VASP 6.6.1 for the supercells and the alignment of the band edges, and our DFT code for the host's permittivities, gap in HSE06 and competing phases, with our own scripts for the search, the relaxations and the size correction", "known_error": "As it's run here, against 45 measured levels of 3d metals on a site (19 in Si or Ge), this method was 0.21 eV off on average, or 17% of the gap (101% at worst), and mostly too high, where guessing mid-gap is 24% off. Any that it didn't find in the gap (8) count as at its edge. That missed our pass mark, since it often mistook the change from one guest to another. As it's run here, 30 levels of 3d metals were 0.19 eV from measured ones on average, or 22% of their mean depth, and mostly too high. Any that it didn't find in the gap (1) count as at its edge. The tests of the method as it's run here weren't blind: the calculation, and our rules for which values count, were refined after results on those cases had been seen, though nothing was fitted to them. With earlier builds and no larger supercell, a blind test passed our mark on 28 levels of Ti to Cu, nearly all in tetrahedral semiconductors, whose depths were 0.18 eV from measured ones on average (21% of the mean depth), though both in gaps of over 3.5 eV were 0.8 eV too high. Formation energies were checked only for 8 interstitial 3d metals in Si, and were 0.43 eV (16%) from measured ones on average, and mostly too low.", "formation_energies": "They are VASP's, all shifted by under 0.01 eV, which is our DFT code's difference from it on single points at a charge of 0, each with its own elements. That is because VASP's PAW files here are lighter."}, "values": {"host_band_gap_in_HSE06_eV": 0.88, "stable_charges": [0, -1], "further_charges_may_be_stable": true, "transition_levels": [{"charges": "0/-1", "above_valence_band_eV": 0.46, "below_conduction_band_eV": 0.42}], "formation_energy_with_fermi_level_at_valence_band_top_eV": {"0": 1.44, "-1": 1.89, "-2": 2.79}, "formation_energy_with_fermi_level_in_mid_gap_eV": 1.44, "growth_for_these_energies": {"favours_the_defect": "most", "chemical_potentials_from_elements_at_0_K_eV": {"Cr": -0.08, "Ga": -0.19}, "in_equilibrium_with": ["solid CrSb from the Materials Project"]}, "unpaired_electrons": {"0": 3, "-1": 4}, "capture_of_a_carrier": {"check_of_the_relaxation_energy": {"method": "r²SCAN+rVV10 in VASP, on its own structures, corrected for each cell's size", "in_the_first_supercell_at_one_k_point_eV": 0.09, "in_128_atoms_with_four_k_points_eV": 0.06, "note": "With those four the defect's level is a partly filled band, which can hide a real Jahn–Teller distortion, so that cell's value may itself be too low."}, "charge_before": -1, "captures": "hole", "zero_phonon_line_eV": 0.46, "relaxation_energy_eV": 0.09, "mean_phonon_energy_meV": null, "huang_rhys_factor": null, "classical_barrier_to_nonradiative_capture_eV": null, "emission_peak_if_radiative_eV": 0.37, "emission_width_at_300_K_eV": 0.16}}, "bader_charges": {"method": "Bader's partition of r²SCAN+rVV10's density in our DFT code, on VASP's structures and spins, in units of e. They are usually much smaller than formal charges.", "by_the_cell's_charge": {"0": {"guest": 0.76, "atom_that_it_replaces": 0.37, "nearest_neighbours": [{"element": "Sb", "count": 4, "mean_charge": -0.48, "in_the_perfect_crystal": -0.37}]}, "−1": {"guest": 0.69, "atom_that_it_replaces": 0.37, "nearest_neighbours": [{"element": "Sb", "count": 4, "mean_charge": -0.5, "in_the_perfect_crystal": -0.37}]}}}, "second_code": {"method": "Our DFT code repeated the stable states in r²SCAN+rVV10 as single points on VASP's structures and spins, with its own PAW files and its own energies of the elements. It then searched each for a lower electronic state, with the spin free and the atoms held. The structures, the band edges, any change in a larger supercell and any hydrogen-like estimate are taken from the first calculation, so those aren't checked.", "levels_above_valence_band": {"(0/−1)": {"VASP_eV": 0.46, "dft_eV": 0.47, "difference_as_percent_of_the_gap": 1.1}}, "formation_energy_from_the_elements_in_mid_gap": {"VASP_eV": 1.55, "dft_eV": 1.55, "difference_as_percent": 0.0}, "search_by_charge": {"0": "It found no state more than 0.05 eV lower.", "−1": "It found no state more than 0.05 eV lower."}}}, "HSE06": {"method": {"name": "HSE06 supercell at one k-point, with the atoms relaxed from where r²SCAN+rVV10 left them after a search in PBEsol, and corrected for its size, with r²SCAN+rVV10's changes of energy in a larger supercell of 128 atoms at four k-points", "program": "Our DFT code, after the semilocal runs in VASP 6.6.1, with our own scripts for the search, the relaxations and the size correction", "known_error": "As it's run here, against 45 measured levels of 3d metals on a site (19 in Si or Ge), this method was 0.18 eV off on average, or 16% of the gap (101% at worst), where guessing mid-gap is 24% off. Any that it didn't find in the gap (7) count as at its edge. That missed our pass mark, since it often mistook the change from one guest to another. As it's run here, 30 levels of 3d metals were 0.18 eV from measured ones on average, or 21% of their mean depth. Any that it didn't find in the gap (5) count as at its edge. The tests of the method as it's run here weren't blind: the calculation, and our rules for which values count, were refined after results on those cases had been seen, though nothing was fitted to them."}, "values": {"host_band_gap_eV": 0.88, "stable_charges": [0, -1, -2], "transition_levels": [{"charges": "0/-1", "above_valence_band_eV": 0.28, "below_conduction_band_eV": 0.6}, {"charges": "-1/-2", "above_valence_band_eV": 0.84, "below_conduction_band_eV": 0.04}], "capture_of_a_carrier": {"check_of_the_relaxation_energy": {"method": "r²SCAN+rVV10 in VASP, on its own structures, corrected for each cell's size", "in_the_first_supercell_at_one_k_point_eV": 0.12, "in_128_atoms_with_four_k_points_eV": 0.06, "note": "With those four the defect's level is a partly filled band, which can hide a real Jahn–Teller distortion, so that cell's value may itself be too low."}, "doubt": "In r²SCAN+rVV10 a larger supercell with four k-points makes the relaxation energy 50% lower. With those four the defect's level is a partly filled band, which can hide a real Jahn–Teller distortion, so that cell's value may itself be too low. Neither cell's value is known to be right. This capture's own is the first cell's, so it and the distance, Huang–Rhys factor, barrier and emission that go with it can't be trusted. The zero-phonon line doesn't depend on it.", "charge_before": 0, "captures": "electron", "zero_phonon_line_eV": 0.6, "relaxation_energy_eV": 0.13, "mean_phonon_energy_meV": 18, "huang_rhys_factor": null, "classical_barrier_to_nonradiative_capture_eV": null, "emission_peak_if_radiative_eV": null, "emission_width_at_300_K_eV": null}}}, "DD-RSH-CAM": {"method": {"name": "DD-RSH-CAM supercell at one k-point, with the atoms relaxed from where r²SCAN+rVV10 left them after a search in PBEsol, and corrected for its size, with r²SCAN+rVV10's changes of energy in a larger supercell of 128 atoms at four k-points", "program": "Our DFT code, after the semilocal runs in VASP 6.6.1, with our own scripts for the search, the relaxations and the size correction", "known_error": "As it's run here, against 42 measured levels of 3d metals on a site (19 in Si or Ge), this method was 0.23 eV off on average, or 19% of the gap (89% at worst), where guessing mid-gap is 24% off. Any that it didn't find in the gap (7) count as at its edge. That missed our pass mark, since it often mistook the change from one guest to another. It gave no value for 3 more. As it's run here, 27 levels of 3d metals were 0.44 eV from measured ones on average, or 51% of their mean depth. We count that as a miss. Any that it didn't find in the gap (7) count as at its edge. It gave no value for 3 more, which may be the harder ones. The tests of the method as it's run here weren't blind: the calculation, and our rules for which values count, were refined after results on those cases had been seen, though nothing was fitted to them."}, "values": {"host_band_gap_eV": 1.01, "stable_charges": [0, -1, -2], "transition_levels": [{"charges": "0/-1", "above_valence_band_eV": 0.22, "below_conduction_band_eV": 0.79, "doubt": "Its hole may be widely spread, which in so small a cell makes it too deep"}, {"charges": "-1/-2", "above_valence_band_eV": 0.95, "below_conduction_band_eV": 0.07}]}}}, "formation_energy_from_the_elements_in_mid_gap": {"about": "The guest comes from its element at 0 K, and any atom that it replaces returns to its own, so no compound limits their chemical potentials. The Fermi level is in the middle of HSE06's gap, and each method has its own lowest charge there. The elements have r²SCAN's structures and magnetic orders in each method, but for weak moments and moves worth under 0.05 eV, and any change that r²SCAN found in a larger supercell is added in each. Unless it's noted otherwise, the r²SCAN and rev-vdW-DF2 values are VASP's, shifted by our DFT code's difference from it on single points in r²SCAN. The HSE06 value comes from the same code and supercells as its levels, with no dispersion forces. The rev-vdW-DF2 value comes from single points in VASP on r²SCAN's structures and spins, at each charge within 0.5 eV of the lowest in r²SCAN. HSE06's and rev-vdW-DF2's formation energies haven't been checked against measurements. The charge in mid-gap is 0 in r²SCAN+rVV10, −1 in HSE06, 0 in rev-vdW-DF2. HSE06's value rests on elemental Cr, and a hybrid is poorly suited to a magnetic metal.", "r²SCAN+rVV10": {"program": "VASP, shifted towards our DFT code", "charge": 0, "energy_eV": 1.55}, "HSE06": {"program": "our DFT code", "charge": -1, "energy_eV": 1.33, "by_charge_with_fermi_level_at_valence_band_top_eV": {"0": 1.49, "−1": 1.77, "−2": 2.61}}, "rev-vdW-DF2": {"program": "VASP, shifted towards our DFT code", "charge": 0}}, "explaining_quantities": {"about": "These are for the first supercell, and the charges that came out stable, except those whose energy is only an estimate. Each functional relaxes from the last one's structure, and stops once it's predicted to gain under 8 meV more (16 in r²SCAN, after its first step), so distances may be a few hundredths of an Å off its own minimum, or still the last one's. One k-point can split bonds that should be equal, by as much as 6% for a soft centre in a narrow gap, and so a splitting of that size doesn't show a real distortion. A guest's move off its site may be false too. Orbitals are Kohn–Sham ones at the supercell's one k-point, which misses the band edges, and count from that functional's own valence-band top with no correction for the cell's charge, so they aren't transition levels. The nearest atoms needn't all be bonded.", "host_band_edges_on_r²SCAN+rVV10's_structure_with_the_mean_potentials_aligned": {"r²SCAN+rVV10": {"valence_band_top_eV": 0.0, "conduction_band_bottom_eV": 0.5}, "HSE06": {"valence_band_top_eV": -0.2, "conduction_band_bottom_eV": 0.67}}, "host_static_permittivity_in_r²SCAN_principal_values": [16.3, 16.3, 16.3], "r²SCAN+rVV10": {"moments_and_shares": "within VASP's atomic spheres", "nearest_atoms_of_the_replaced_atom_Å": {"Sb": [2.64, 2.64, 2.64, 2.64]}, "by_charge": {"0": {"nearest_atoms_Å": {"Sb": [2.63, 2.64, 2.65, 2.66]}, "guest_off_its_site_Å": 0.01, "largest_move_of_a_host_atom_Å": 0.09, "the_cell's_moment_μB": 3, "moment_on_the_guest_μB": 3.21, "highest_filled_orbital": {"eV": -0.17, "percent_on_the_guest": 4}, "lowest_empty_orbital": {"eV": 0.18, "percent_on_the_guest": 48}}, "-1": {"nearest_atoms_Å": {"Sb": [2.64, 2.64, 2.64, 2.64]}, "guest_off_its_site_Å": 0.03, "largest_move_of_a_host_atom_Å": 0.06, "the_cell's_moment_μB": 4, "moment_on_the_guest_μB": 3.37, "highest_filled_orbital": {"eV": 0.13, "percent_on_the_guest": 53}, "lowest_empty_orbital": {"eV": 0.65, "percent_on_the_guest": 46}}}}, "HSE06": {"moments_and_shares": "Hirshfeld's and Voronoi's, in our DFT code", "nearest_atoms_of_the_replaced_atom_Å": {"Sb": [2.64, 2.64, 2.64, 2.64]}, "by_charge": {"0": {"nearest_atoms_Å": {"Sb": [2.65, 2.65, 2.68, 2.68]}, "guest_off_its_site_Å": 0.02, "largest_move_of_a_host_atom_Å": 0.1, "the_cell's_moment_μB": 3, "moment_on_the_guest_μB": 3.69, "highest_filled_orbital": {"eV": -0.22, "percent_on_the_guest": 2}, "lowest_empty_orbital": {"eV": 0.56, "percent_on_the_guest": 40}}, "-1": {"nearest_atoms_Å": {"Sb": [2.65, 2.65, 2.66, 2.66]}, "guest_off_its_site_Å": 0.03, "largest_move_of_a_host_atom_Å": 0.07, "the_cell's_moment_μB": 4, "moment_on_the_guest_μB": 3.87, "highest_filled_orbital": {"eV": -0.16, "percent_on_the_guest": 26}, "lowest_empty_orbital": {"eV": 1.08, "percent_on_the_guest": 44}}, "-2": {"nearest_atoms_Å": {"Sb": [2.62, 2.62, 2.64, 2.64]}, "guest_off_its_site_Å": 0.11, "largest_move_of_a_host_atom_Å": 0.09, "the_cell's_moment_μB": 5, "moment_on_the_guest_μB": 4.18, "highest_filled_orbital": {"eV": 0.46, "percent_on_the_guest": 32}, "lowest_empty_orbital": {"eV": 1.65, "percent_on_the_guest": 0}}}}, "DD-RSH-CAM": {"moments_and_shares": "Hirshfeld's and Voronoi's, in our DFT code", "nearest_atoms_of_the_replaced_atom_Å": {"Sb": [2.64, 2.64, 2.64, 2.64]}, "by_charge": {"0": {"nearest_atoms_Å": {"Sb": [2.66, 2.67, 2.7, 2.7]}, "guest_off_its_site_Å": 0.0, "largest_move_of_a_host_atom_Å": 0.1, "the_cell's_moment_μB": 3, "moment_on_the_guest_μB": 3.79, "highest_filled_orbital": {"eV": -0.17, "percent_on_the_guest": 2}, "lowest_empty_orbital": {"eV": 0.44, "percent_on_the_guest": 12}}, "-1": {"nearest_atoms_Å": {"Sb": [2.66, 2.66, 2.68, 2.69]}, "guest_off_its_site_Å": 0.03, "largest_move_of_a_host_atom_Å": 0.07, "the_cell's_moment_μB": 4, "moment_on_the_guest_μB": 3.89, "highest_filled_orbital": {"eV": -0.16, "percent_on_the_guest": 3}, "lowest_empty_orbital": {"eV": 1.43, "percent_on_the_guest": 51}}, "-2": {"nearest_atoms_Å": {"Sb": [2.63, 2.63, 2.64, 2.65]}, "guest_off_its_site_Å": 0.12, "largest_move_of_a_host_atom_Å": 0.09, "the_cell's_moment_μB": 5, "moment_on_the_guest_μB": 4.31, "highest_filled_orbital": {"eV": 0.42, "percent_on_the_guest": 25}, "lowest_empty_orbital": {"eV": 1.65, "percent_on_the_guest": 0}}}}}, "structure": {"host": {"relaxed_in": "r²SCAN+rVV10", "relaxed_by": "our DFT code", "cell": {"a": 6.105}, "sites": [["Ga", "4a", 0, 0, 0], ["Sb", "4c", 0.25, 0.25, 0.25]], "starting_structure": "a calculated one from the Materials Project"}, "defect_in_r²SCAN+rVV10": {"supercell_vectors_Å": [[9.157, 0.0, -9.157], [0.0, 9.157, -9.157], [9.157, 9.157, 0.0]], "the_16_nearest_atoms_from_the_guest_by_charge_Å": {"0": [["Sb", -1.56, 1.44, -1.56], ["Sb", 1.55, 1.45, 1.56], ["Sb", 1.54, -1.52, -1.54], ["Sb", -1.55, -1.51, 1.54], ["Ga", -0.02, 3.03, -3.04], ["Ga", -3.04, 3.03, -0.01], ["Ga", 3.05, 3.02, 0.03], ["Ga", 0.03, 3.03, 3.06], ["Ga", 3.06, -3.04, 0.0], ["Ga", -3.06, -3.04, 0.01], ["Ga", 0.01, -3.04, -3.06], ["Ga", -0.01, -3.04, 3.07], ["Ga", 3.07, 0.02, -3.06], ["Ga", -3.06, 0.03, 3.08], ["Ga", 3.09, 0.0, 3.09], ["Ga", -3.1, 0.0, -3.09]], "-1": [["Sb", 1.52, -1.55, -1.5], ["Sb", -1.49, -1.55, 1.53], ["Sb", -1.5, 1.56, -1.51], ["Sb", 1.51, 1.54, 1.52], ["Ga", 3.03, 0.02, -3.01], ["Ga", -3.01, 0.02, 3.04], ["Ga", -3.03, 0.08, -3.03], ["Ga", -3.04, -3.03, 0.03], ["Ga", 0.03, -3.04, -3.04], ["Ga", 3.05, 0.08, 3.05], ["Ga", 3.07, -3.04, 0.0], ["Ga", 0.0, -3.04, 3.08], ["Ga", -3.03, 3.09, -0.02], ["Ga", 3.05, 3.08, 0.05], ["Ga", -0.02, 3.09, -3.04], ["Ga", 0.05, 3.08, 3.06]]}}}, "notes": {"on all the methods": ["Charges from +3 to −3 were calculated, in a supercell of 54 atoms whose images lie 12.9 Å apart. There, at one mean-value k-point, away from Γ, VASP relaxed 55 defect structures with PBEsol, and then, with r²SCAN+rVV10, the best at each charge that the defect held. A relaxation stops, often at its first step in the second functional, once it is predicted to gain under 4 meV more in the first or 8 meV in the second (16 after its first step), and that gain is counted. One that runs out of steps may have up to 50 meV left. The size correction (after Kumagai and Oba) uses a static permittivity of 16.3. Across a direct gap of only 0.53 eV that permittivity may be too large, and so the correction too small. Of the structures in PBEsol, 16 began from random distortions, at charges of +1, 0, −1 and −2. Where PBEsol left other forms near the best there, the lowest few were relaxed in r²SCAN+rVV10 too. That stage found no clearly lower state that is counted.", "Only the nearest neighbours are listed, so longer bonds may be left out.", "Every value leaves out spin–orbit coupling, which in r²SCAN+rVV10 narrows the host's gap by 0.22 eV (42%).", "The host was relaxed with its symmetry kept. On a coarser k-mesh that both codes took, VASP's gap with the supercell's PAW files differs from our DFT code's in HSE06 by +0.007 eV (+0.8%), and in DD-RSH-CAM by +0.060 eV (+5.9%). The conduction-band bottom is set by our DFT code's gap, so depths below it from VASP's cells would change by as much against VASP's own.", "DD-RSH-CAM's share of exact exchange comes from the electronic permittivity in r²SCAN, and wasn't made self-consistent. Fitted to the screening in the random-phase approximation on r²SCAN's bands, its inverse range is 1.16 Å⁻¹.", "The search can still miss a lower structure. In 91 settled defects of a random sample, twelve further random starting structures at each charge that they held lowered the least energy at some Fermi level by over 0.1 eV in 11, in r²SCAN's first supercell. The median of those falls was 0.4 eV (17% of the gap), and the largest 1.9 eV. Counting unstable charges too, 27 of 424 states fell by over 0.1 eV. This record's values include no such further random structures.", "To scale any error here, 0.1 eV is 11% of this crystal's gap in HSE06. The tests and other runs of ours that the methods' notes cite mostly used earlier builds of the programs."], "on r²SCAN+rVV10": ["Aligned by the mean electrostatic potential, HSE06's valence-band top lies 0.20 eV below r²SCAN+rVV10's, and its conduction-band bottom 0.18 eV above r²SCAN+rVV10's, whose gap is 0.50 eV with the supercell's settings. Unless it is said below, a deep level stays put while those edges move, so its depth changes by that edge's shift.", "With r²SCAN+rVV10, VASP also relaxed the states that are stable or nearly so in a larger supercell, of 128 atoms whose images lie 17.3 Å apart, and corrected them likewise. That changed their energies by +0.10 eV at 0, +0.13 eV at −1 and −0.05 eV at −2. In that cell they and the perfect crystal were last relaxed with four k-points in place of one, which by itself changed their energies by up to 0.07 eV. The results include those changes, while the structures and the relaxation that follows a capture are the first cell's. Any other charge takes the change of the nearest one that was repeated. Counting from the valence-band top, the first cell alone gave (0/−1) at 0.42 eV. A still larger cell might move the formation energy by up to as much again, either way.", "No positive state was found to be stable in the gap (though the crossing (+1/0) lies only 0.37 eV inside the valence band).", "At a charge of 0, with three unpaired electrons and 83% of the atoms' spin on one Cr, it has 4 Sb at 2.65 Å, where Ga had 4 Sb at 2.64 Å. At a charge of −1, with four unpaired electrons and 88% of the atoms' spin on one Cr, it has 4 Sb at 2.64 Å, where Ga had 4 Sb at 2.64 Å.", "At a charge of −1 the defect can capture a hole from the valence-band top, which frees 0.46 eV. The atoms then move, by 2.6 amu^½ Å in mass-weighted distance, and give 0.09 eV to phonons, so the emission peaks at 0.37 eV. They relax too little within the cell for the phonons' energy to be told from noise, but by a classical estimate the band is 0.16 eV wide at half its height at 300 K. As it came, that energy is 17 meV, for a Huang–Rhys factor of 5.0, which is only for information. The two states' parabolas cross 0.40 eV up, which is the classical barrier to capture without light. Any error in HSE06's gap passes into these energies. This isn't the light of a transition within Cr's own d or f shells, which wasn't calculated. With so little relaxation the barrier can't be told from noise either. In our tests of an earlier version of this method in GaN, emission peaks were 0.15 to 0.9 eV too low, or 4 to 26% of its gap.", "Where Cr has a partly filled d or f shell, its levels are less sure, since r²SCAN misplaces such a shell. At a charge of +1 a state with four unpaired electrons lay lowest in PBEsol, but had some of its charge in a band. So the one that was kept, with two unpaired electrons, may be an excited state, and that charge more stable than it seems.", "No formation energy is given at a charge of −3, where the spin that lay lowest in PBEsol had some of its charge in a band, so that the one that was kept may be an excited state.", "At a charge of +1, where it isn't stable, the last carriers may be the band's own, which only so small a cell holds near the defect.", "The chemical potentials rest on energies at 0 K in r²SCAN+rVV10, by our DFT code, of the elements, the host and any competing phases, each relaxed within its symmetry and searched for lower magnetic states in small cells. Those phases were picked from lists of known and predicted crystals by earlier calculations and learned potentials' estimates, so one may have been missed. Unmeasured cells that seem to be only the host with a little of the guest weren't counted.", "The formation energy depends only on the difference between the two chemical potentials, and other pairs may give the same."], "on HSE06": ["Our DFT code then relaxed the perfect cell and seven of the defect's structures in HSE06, on the same lattice but without dispersion forces. The perfect cell's atoms hardly moved. The valence-band top is the perfect cell's highest level, moved by HSE06's step from its k-point to the true top, and the gap of 0.9 eV is HSE06's by our DFT code.", "At each structure's end our DFT code searched for a lower electronic state, with the net spin free. The atoms were held in that search, so it can miss a state that is lower only once they have moved. At a charge of −3 it found a state 1.52 eV lower, with a net moment of 4.0 μB, which isn't counted, since a carrier is in a band or a wide orbital there, which gains too much by exchange with itself in so small a cell.", "With r²SCAN+rVV10, VASP also relaxed the states that are stable or nearly so in a larger supercell, of 128 atoms whose images lie 17.3 Å apart, and corrected them likewise. That changed their energies by +0.10 eV at 0, +0.13 eV at −1 and −0.05 eV at −2. In that cell they and the perfect crystal were last relaxed with four k-points in place of one, which by itself changed their energies by up to 0.07 eV. HSE06 wasn't run in that cell, and its energies at those charges are given the same changes. Any other charge takes the change of the nearest one that was repeated.", "As the Fermi level rises through the gap, the defect's charge goes from 0 to −1, then −2. (0/−1) lies 0.28 eV above the valence-band top and 0.60 eV below the conduction-band bottom. (−1/−2) lies 0.84 eV above the valence-band top and 0.04 eV below the conduction-band bottom. No positive state was found to be stable in the gap (though the crossing (+1/0) lies only 0.35 eV inside the valence band).", "Counting from the valence-band top, the study from r²SCAN+rVV10's energies, in the same gap, has (0/−1) at 0.46 eV.", "At a charge of 0, with three unpaired electrons and 83% of the atoms' spin on one Cr, it has 4 Sb at 2.65 to 2.68 Å, where Ga had 4 Sb at 2.64 Å. At a charge of −1, with four unpaired electrons and 91% of the atoms' spin on one Cr, it has 4 Sb at 2.65 Å, where Ga had 4 Sb at 2.64 Å. At a charge of −2, with five unpaired electrons and 84% of the atoms' spin on one Cr, it has 4 Sb at 2.63 Å, where Ga had 4 Sb at 2.64 Å.", "The defect's own relaxation in HSE06 gained 0.01 eV at +1, 0.01 eV at 0, 0.01 eV at −1, 0.01 eV at −2 and 0.02 eV at −3.", "At a charge of 0 the defect can capture an electron from the conduction-band bottom, which frees 0.60 eV. The atoms then move, by 3.3 amu^½ Å in mass-weighted distance, and give 0.13 eV to phonons. By the forces that set off that motion, the phonons' mean energy is 18 meV. Any error in HSE06's gap passes into these energies. This isn't the light of a transition within Cr's own d or f shells, which wasn't calculated. This hybrid's light, as it's calculated here, wasn't checked against measurement. In r²SCAN+rVV10 a larger supercell with four k-points makes the relaxation energy 50% lower. With those four the defect's level is a partly filled band, which can hide a real Jahn–Teller distortion, so that cell's value may itself be too low. Neither cell's value is known to be right. This capture's own is the first cell's, so it and the distance, Huang–Rhys factor, barrier and emission that go with it can't be trusted. The zero-phonon line doesn't depend on it.", "Where Cr has a partly filled d or f shell, its levels are less sure, since its starting structures and spins come from semilocal functionals, and a hybrid too can misplace such a shell. That near the conduction-band bottom, and at so high a charge, (−1/−2) may not lie in the gap at all, given the error of the correction for the cell's size."], "on DD-RSH-CAM": ["Our DFT code then relaxed the perfect cell and seven of the defect's structures in DD-RSH-CAM, on the same lattice but without dispersion forces. The perfect cell's atoms hardly moved. The valence-band top is the perfect cell's highest level, moved by DD-RSH-CAM's step from its k-point to the true top, and the gap of 1.0 eV is DD-RSH-CAM's by our DFT code. DD-RSH-CAM's share of exact exchange falls from 100% at short range to 7% at long range, which is the inverse of the crystal's electronic permittivity, and is half way between at 0.4 Å.", "A carrier is widely spread in the hybrid. In so small a cell such a hole's exchange with itself and the size correction tend to make its level too deep, and it may really be shallow.", "At each structure's end our DFT code searched for a lower electronic state, with the net spin free. The atoms were held in that search, so it can miss a state that is lower only once they have moved. At a charge of +1 it found a state 0.14 eV lower, with a net moment of 4.0 μB, which isn't counted, since a carrier is in a band or a wide orbital there, which gains too much by exchange with itself in so small a cell. At a charge of −3 it found a state 2.73 eV lower, with a net moment of 4.0 μB, which isn't counted, since a carrier is in a band or a wide orbital there, which gains too much by exchange with itself in so small a cell.", "With r²SCAN+rVV10, VASP also relaxed the states that are stable or nearly so in a larger supercell, of 128 atoms whose images lie 17.3 Å apart, and corrected them likewise. That changed their energies by +0.10 eV at 0, +0.13 eV at −1 and −0.05 eV at −2. In that cell they and the perfect crystal were last relaxed with four k-points in place of one, which by itself changed their energies by up to 0.07 eV. DD-RSH-CAM wasn't run in that cell, and its energies at those charges are given the same changes. Any other charge takes the change of the nearest one that was repeated.", "As the Fermi level rises through the gap, the defect's charge goes from 0 to −1, then −2. (0/−1) lies 0.22 eV above the valence-band top and 0.79 eV below the conduction-band bottom. (−1/−2) lies 0.95 eV above the valence-band top and 0.07 eV below the conduction-band bottom. No positive state was found to be stable in the gap (though the crossing (+1/0) lies only 0.37 eV inside the valence band).", "Counting from the valence-band top, the study from r²SCAN+rVV10's energies, in HSE06's gap of 0.9 eV, has (0/−1) at 0.46 eV. That puts (0/−1) 0.42 eV below HSE06's conduction-band bottom.", "At a charge of 0, with three unpaired electrons and 82% of the atoms' spin on one Cr, it has 4 Sb at 2.66 to 2.70 Å, where Ga had 4 Sb at 2.64 Å. At a charge of −1, with four unpaired electrons and 94% of the atoms' spin on one Cr, it has 4 Sb at 2.68 Å, where Ga had 4 Sb at 2.64 Å. At a charge of −2, with five unpaired electrons and 86% of the atoms' spin on one Cr, it has 4 Sb at 2.64 Å, where Ga had 4 Sb at 2.64 Å.", "The defect's own relaxation in DD-RSH-CAM gained 0.05 eV at +1, 0.03 eV at 0, 0.03 eV at −1, 0.01 eV at −2 and 0.13 eV at −3. At a charge of 0 a carrier has a wide orbital, which in so small a cell gains up to 0.11 eV too much by exchange with itself, so it may be bound that much less.", "The following capture's numbers are only for information, and aren't settled, since a carrier has a wide orbital, which so small a cell confines. At a charge of 0 the defect can capture an electron from the conduction-band bottom, which frees 0.79 eV. The atoms then move, by 3.1 amu^½ Å in mass-weighted distance, and give 0.13 eV to phonons, so the emission peaks at 0.66 eV. By the forces that set off that motion, the phonons' mean energy is 18 meV, and so the Huang–Rhys factor is 7.3. That makes the band 0.11 eV wide at half its height in the cold, and 0.19 eV at 300 K. The two states' parabolas cross 0.86 eV up, which is the classical barrier to capture without light. Any error in DD-RSH-CAM's gap passes into these energies.", "Where Cr has a partly filled d or f shell, its levels are less sure, since its starting structures and spins come from semilocal functionals, and a hybrid too can misplace such a shell. That near the conduction-band bottom, and at so high a charge, (−1/−2) may not lie in the gap at all, given the error of the correction for the cell's size."]}, "run_times": ["HSE06 single point, with a search for lower states, in our DFT code (54 atoms): 16 s on one H200.", "HSE06 relaxation, with a search for lower states, in our DFT code (54 atoms): 11 s on one H200.", "HSE06 band edges of the host in our DFT code (2 atoms): 6 s on 16 vCPUs (AMD EPYC).", "HSE06 relaxation, with a search for lower states, in our DFT code, 8 runs (54 atoms): 796 to 5,556 s each on 8 vCPUs (AMD EPYC, Intel Xeon).", "DD-RSH-CAM single point, with a search for lower states, in our DFT code (54 atoms): 22 s on one H100.", "DD-RSH-CAM relaxation, with a search for lower states, in our DFT code (54 atoms): 16 s on one H200.", "DD-RSH-CAM band edges of the host in our DFT code (2 atoms): 7 s on 16 vCPUs (AMD EPYC).", "DD-RSH-CAM relaxation, with a search for lower states, in our DFT code, 8 runs (54 atoms): 894 to 4,054 s each on 8 vCPUs (AMD EPYC, Intel Xeon).", "HSE06 single point, with a search for lower states, in our DFT code (54 atoms): 732 s on 8 vCPUs (AMD EPYC).", "DD-RSH-CAM single point, with a search for lower states, in our DFT code (54 atoms): 1,169 s on 8 vCPUs (AMD EPYC).", "HSE06 single point of a reference in our DFT code, 2 runs (2 to 4 atoms): 28 to 29 s each on 8 vCPUs (AMD EPYC).", "r²SCAN+rVV10 single point, with a search for lower states, in our DFT code, 3 runs (54 atoms): 52 to 159 s each on 8 vCPUs (AMD EPYC).", "r²SCAN+rVV10 single point of a reference in our DFT code, 2 runs (2 to 4 atoms): 6 to 15 s each on 8 vCPUs (AMD EPYC, Intel Xeon)."]}